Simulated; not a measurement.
{"formula": "SmAlO3", "space_group": "Pnma", "property": "the elastic constants, and the bulk, shear and Young's moduli, in a hybrid", "method": {"name": "small strains in a hybrid, starting from the crystal as relaxed in B3LYP", "program": "dft", "run_in": "B3LYP", "as_run": ["The DFT code strained the relaxed crystal in B3LYP. Its stresses are corrected for a coarse k-mesh by runs of r²SCAN."], "in_general": "The crystal is strained slightly along each independent direction, in the hybrid that relaxed it and its own magnetic order. Each cell's atoms are relaxed on a coarse k-mesh, and r²SCAN's change of stress on a fine one corrects for that, except in a magnetic or correlated insulator, or where a strain nearly closes r²SCAN's gap. The moduli are Hill's means at 0 K. The DFT code relaxes the crystal and each strained cell's atoms, and gives the stresses. Our own scripts combine them and fit the constants.", "caveats": ["Our PAW files hold the 4f electrons of Sm in the core, as those of a trivalent ion, so its 4f moments and levels are left out unless a method treats that shell by name."]}, "notes": ["The DFT code strained the relaxed crystal in B3LYP. Its stresses are corrected for a coarse k-mesh by runs of r²SCAN."], "structure": {"cell": {"a": 5.358, "b": 7.529, "c": 5.311}, "sites": [["Sm", "4c", 0.0365, 0.25, 0.4917], ["Al", "4a", 0, 0, 0], ["O", "4c", 0.4863, 0.25, 0.5703], ["O", "8d", 0.218, 0.5375, 0.7188]], "relaxed_in": "B3LYP", "starting_structure": "a measured one from the Crystallography Open Database"}, "values": {"bulk_modulus_in_GPa": 188, "shear_modulus_in_GPa": 116, "Young's_modulus_in_GPa": 289}, "notes_on_the_results": {"notes": ["Elastic constants in GPa (atoms relaxed under strains of about 1%, x along a and y in the plane of a and b): C₁₁ = 281, C₁₂ = 116, C₁₃ = 105, C₂₂ = 318, C₂₃ = 145, C₃₃ = 383, C₄₄ = 144, C₅₅ = 93.0, C₆₆ = 154.", "A polycrystal, by Hill's mean: bulk modulus 188 GPa, shear modulus 116 GPa, Young's modulus 289 GPa, Poisson's ratio 0.24.", "Held at the hybrid's lattice and not its own, and with its atoms relaxed, r²SCAN gives a bulk modulus of 180 GPa and a shear modulus of 117 GPa."]}, "run_times": {"this_calculation": ["r²SCAN relaxation in a fixed cell for the elastic constants, 7 runs (20 atoms, 96 k-points): from 16 s to 79 s (both of those: 5 steps) on 16 vCPUs, summing to 3.9 min.", "B3LYP relaxation in a fixed cell for the elastic constants, 6 runs (20 atoms, 18 k-points): from 70 s to 1.9 min (both of those: 4 steps) on 16 vCPUs, summing to 9.5 min.", "r²SCAN single point for the elastic constants, 12 runs (20 atoms): from 3 s (18 k-points) to 15 s (96 k-points) on 4 vCPUs (AMD EPYC), summing to 94 s.", "Together these used 3.7 vCPU-hours."]}}